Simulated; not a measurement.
{"formula": "Sr2CuSi2O7", "space_group": "P-42_1m", "property": "Raman spectrum", "method": {"name": "harmonic modes at Γ, from force constants by displacements in r²SCAN, and Born charges and Raman tensors by perturbation theory in PBEsol, with Placzek's formula for a powder's areas at 532 nm and 300 K, off resonance", "program": "The DFT code, with our own scripts for the modes, their symmetries and their areas", "known_error": "In our tests on 11 magnets with a gap, ten of them with a U, half of 62 measured Raman lines were met within 1.2%, and nine in ten within 3.8%."}, "notes": ["Strongest means of largest area. Widths aren't calculated, and a narrow line may stand taller.", "At third order the DFT code takes a magnet only in a GGA without a U, whose gap is usually far too narrow, and the response may then be several times too large. So the lines' areas, the permittivity and any longitudinal frequency are unsettled, and nothing that rests on them counts as a value.", "Only a few kinds of bond are examined in naming a mode's motion, so it may also stretch others.", "Scattering by magnons is left out.", "The remaining notes are on the crystal's structure and ground state.", "r²SCAN can choose the wrong magnetic order, or give one to a crystal that really has none."], "caution": "Some of these results are doubtful; see the notes after them.", "structure": {"cell": {"a": 8.126, "c": 5.048}, "sites": [["Sr", "4e", 0.1662, 0.6662, 0.4919], ["Cu", "2a", 0, 0, 0], ["Si", "4e", 0.3637, 0.8637, 0.0363], ["O", "2c", 0, 0.5, 0.8488], ["O", "4e", 0.3651, 0.8651, 0.7194], ["O", "8f", 0.081, 0.1931, 0.8219]], "relaxed_in": "r²SCAN", "starting_structure": "a calculated one from the Materials Project"}, "values": {"lines_allowed_by_symmetry": 45, "strongest_line_cm-1": null, "strongest_line_percent_of_area": null, "strongest_line_efficiency_1e-9_per_cm_per_sr": null, "total_efficiency_1e-9_per_cm_per_sr": null, "lines": [{"frequency_cm-1": 62, "symmetry": "B1", "area_percent_of_strongest": null, "kinetic_energy_and_motion": "Sr 48%, Cu 45%"}, {"frequency_cm-1": 63, "symmetry": "E", "area_percent_of_strongest": null, "kinetic_energy_and_motion": "O 54%, Sr 29%"}, {"frequency_cm-1": 87, "symmetry": "B1", "area_percent_of_strongest": null, "kinetic_energy_and_motion": "Sr 51%, Cu 46%"}, {"frequency_cm-1": 104, "symmetry": "B2", "area_percent_of_strongest": null, "kinetic_energy_and_motion": "Cu 80%"}, {"frequency_cm-1": 110, "symmetry": "E", "area_percent_of_strongest": null, "kinetic_energy_and_motion": "Sr 66%, O 17%"}, {"frequency_cm-1": 118, "symmetry": "A1", "area_percent_of_strongest": null, "kinetic_energy_and_motion": "Sr 99%"}, {"frequency_cm-1": 125, "symmetry": "E", "area_percent_of_strongest": null, "kinetic_energy_and_motion": "Sr 74%"}, {"frequency_cm-1": 144, "symmetry": "A1", "area_percent_of_strongest": null, "kinetic_energy_and_motion": "Sr 89%"}, {"frequency_cm-1": 150, "symmetry": "E", "area_percent_of_strongest": null, "kinetic_energy_and_motion": "Sr 49%, Cu 23%, O 20%"}, {"frequency_cm-1": 151, "symmetry": "B1", "area_percent_of_strongest": null, "kinetic_energy_and_motion": "O 81%, Si 16%"}, {"frequency_cm-1": 169, "symmetry": "E", "area_percent_of_strongest": null, "kinetic_energy_and_motion": "O 72%, Si 19%"}, {"frequency_cm-1": 175, "symmetry": "B2", "area_percent_of_strongest": null, "kinetic_energy_and_motion": "Sr 58%, O 31%"}, {"frequency_cm-1": 183, "symmetry": "A1", "area_percent_of_strongest": null, "kinetic_energy_and_motion": "O 63%, Si 33%; shifts Si₂O₇ groups"}, {"frequency_cm-1": 187, "symmetry": "B2", "area_percent_of_strongest": null, "kinetic_energy_and_motion": "Sr 82%"}, {"frequency_cm-1": 193, "symmetry": "E", "area_percent_of_strongest": null, "kinetic_energy_and_motion": "O 50%, Sr 27%, Si 23%"}, {"frequency_cm-1": 202, "symmetry": "E", "area_percent_of_strongest": null, "kinetic_energy_and_motion": "O 61%, Cu 29%"}, {"frequency_cm-1": 246, "symmetry": "E", "area_percent_of_strongest": null, "kinetic_energy_and_motion": "Cu 57%, O 32%"}, {"frequency_cm-1": 248, "symmetry": "A1", "area_percent_of_strongest": null, "kinetic_energy_and_motion": "O 84%; bends Si₂O₇ groups"}, {"frequency_cm-1": 257, "symmetry": "B1", "area_percent_of_strongest": null, "kinetic_energy_and_motion": "O 99%; bends Si₂O₇ groups"}, {"frequency_cm-1": 268, "symmetry": "B2", "area_percent_of_strongest": null, "kinetic_energy_and_motion": "O 88%; bends Si₂O₇ groups"}, {"frequency_cm-1": 275, "symmetry": "A1", "area_percent_of_strongest": null, "kinetic_energy_and_motion": "O 94%; bends Si₂O₇ groups"}, {"frequency_cm-1": 306, "symmetry": "E", "area_percent_of_strongest": null, "kinetic_energy_and_motion": "O 89%; bends Si₂O₇ groups"}, {"frequency_cm-1": 319, "symmetry": "E", "area_percent_of_strongest": null, "kinetic_energy_and_motion": "O 79%, Cu 15%; bends Si₂O₇ groups"}, {"frequency_cm-1": 341, "symmetry": "B2", "area_percent_of_strongest": null, "kinetic_energy_and_motion": "O 83%; bends Si₂O₇ groups"}, {"frequency_cm-1": 359, "symmetry": "B1", "area_percent_of_strongest": null, "kinetic_energy_and_motion": "O 96%; bends Si₂O₇ groups"}, {"frequency_cm-1": 397, "symmetry": "E", "area_percent_of_strongest": null, "kinetic_energy_and_motion": "O 90%; bends Si₂O₇ groups"}, {"frequency_cm-1": 448, "symmetry": "B1", "area_percent_of_strongest": null, "kinetic_energy_and_motion": "O 56%, Si 42%; bends Si₂O₇ groups"}, {"frequency_cm-1": 451, "symmetry": "B2", "area_percent_of_strongest": null, "kinetic_energy_and_motion": "O 95%; bends Si₂O₇ groups"}, {"frequency_cm-1": 460, "symmetry": "E", "area_percent_of_strongest": null, "kinetic_energy_and_motion": "O 59%, Si 40%; bends Si₂O₇ groups"}, {"frequency_cm-1": 462, "symmetry": "A1", "area_percent_of_strongest": null, "kinetic_energy_and_motion": "O 98%; bends Si₂O₇ groups"}, {"frequency_cm-1": 519, "symmetry": "E", "area_percent_of_strongest": null, "kinetic_energy_and_motion": "O 75%, Si 21%; bends Si₂O₇ groups"}, {"frequency_cm-1": 553, "symmetry": "E", "area_percent_of_strongest": null, "kinetic_energy_and_motion": "O 77%, Si 18%; bends Si₂O₇ groups"}, {"frequency_cm-1": 575, "symmetry": "B2", "area_percent_of_strongest": null, "kinetic_energy_and_motion": "O 79%, Si 20%; bends Si₂O₇ groups"}, {"frequency_cm-1": 581, "symmetry": "A1", "area_percent_of_strongest": null, "kinetic_energy_and_motion": "O 71%, Si 29%; bends Si₂O₇ groups"}, {"frequency_cm-1": 647, "symmetry": "A1", "area_percent_of_strongest": null, "kinetic_energy_and_motion": "Si 55%, O 45%; stretches Si–O symmetrically"}, {"frequency_cm-1": 662, "symmetry": "B2", "area_percent_of_strongest": null, "kinetic_energy_and_motion": "Si 54%, O 46%; stretches Si–O symmetrically"}, {"frequency_cm-1": 838, "symmetry": "E", "area_percent_of_strongest": null, "kinetic_energy_and_motion": "O 86%; stretches Si–O"}, {"frequency_cm-1": 902, "symmetry": "E", "area_percent_of_strongest": null, "kinetic_energy_and_motion": "O 56%, Si 44%; stretches Si–O antisymmetrically"}, {"frequency_cm-1": 912, "symmetry": "B2", "area_percent_of_strongest": null, "kinetic_energy_and_motion": "O 78%, Si 22%; stretches Si–O symmetrically"}, {"frequency_cm-1": 916, "symmetry": "A1", "area_percent_of_strongest": null, "kinetic_energy_and_motion": "O 80%, Si 20%; stretches Si–O symmetrically"}, {"frequency_cm-1": 920, "symmetry": "B1", "area_percent_of_strongest": null, "kinetic_energy_and_motion": "O 62%, Si 38%; stretches Si–O antisymmetrically"}, {"frequency_cm-1": 959, "symmetry": "E", "area_percent_of_strongest": null, "kinetic_energy_and_motion": "O 76%, Si 24%; stretches Si–O antisymmetrically"}, {"frequency_cm-1": 1002, "symmetry": "E", "area_percent_of_strongest": null, "kinetic_energy_and_motion": "O 67%, Si 33%; stretches Si–O antisymmetrically"}, {"frequency_cm-1": 1004, "symmetry": "B2", "area_percent_of_strongest": null, "kinetic_energy_and_motion": "O 54%, Si 46%; stretches Si–O antisymmetrically"}, {"frequency_cm-1": 1014, "symmetry": "A1", "area_percent_of_strongest": null, "kinetic_energy_and_motion": "O 56%, Si 44%; stretches Si–O antisymmetrically"}], "optical_modes_by_where_symmetry_allows_them": {"Raman": "10A1 + 7B1", "Raman and infrared": "10B2 + 18E", "neither Raman nor infrared": "6A2"}, "mean_electronic_permittivity_in_PBEsol": null}, "ground_state": {"method": "r²SCAN", "program": "dft", "energy_above_hull_meV_per_atom": 37, "magnetic_order": "antiferromagnetic"}, "notes_on_the_results": {"notes": ["By the unsettled areas, the line of largest area, at 581 cm⁻¹ and of symmetry A1, has an efficiency of 3491 × 10⁻⁹ per cm and steradian, and 25% of the area of all the transverse lines. Together, they have 13859 × 10⁻⁹ per cm and steradian.", "In the vibration at 581 cm⁻¹, with the largest move of an atom taken as 0.1 Å, the first-order changes of length include −0.01 to +0.02 Å for Si–O (1.60 to 1.67 Å long, and changing most at 1.62), +0.09 Å for Cu–O (1.92 Å long) and −0.08 to 0.00 Å for Sr–O (2.56 to 2.85 Å long, and changing most at 2.60).", "For the three strongest lines by the unsettled areas, the sites with at least 15% of the kinetic energy are: O3 (51%) and Si (29%) in the A1 line at 581 cm⁻¹; Si (33%), O3 (28%) and O2 (20%) in the A1 line at 183 cm⁻¹; O1 (34%), O2 (33%) and O3 (31%) in the A1 line at 462 cm⁻¹. An element's sites are numbered in the structure's order.", "The Raman tensors hadn't quite settled with the k-points and the real-space grids. The DFT code bounds their error by 15% of the largest entry, and a strength goes as their square.", "With a least direct gap of only 0.61 eV in PBEsol, the Raman strengths are rough, and in our test a gap of 1.2 eV gave ZnO the wrong strongest line. They grow fast as a gap narrows, so any error in the gap shows in them, and a laser of 2.33 eV that is near the real gap, or above it, gives other strengths, by resonance.", "Polar modes are given at their transverse frequencies, with only the Raman area that is scattered within about 15 cm⁻¹ of those. Their longitudinal and oblique waves scatter at other frequencies, up to 1061 cm⁻¹, and are left out of the lines, the total and the shares.", "A separate calculation of its harmonic spectrum, by frozen waves, found no imaginary mode at its own wavevectors.", "The remaining notes are on the crystal's structure and ground state.", "Without a U, the gap in r²SCAN of a compound with moments on an open d shell can be several times too narrow."]}, "run_times": {"this_property": ["r²SCAN finite-difference Γ-point phonons with their ground state (24 atoms, 72 k-points, spin-polarised): 31 min on 16 vCPUs (AMD EPYC).", "PBEsol single point, 2 runs (24 atoms, spin-polarised): 17 s (24 k-points) and 35 s (72 k-points) on 4 vCPUs.", "PBEsol single point (24 atoms, 128 k-points, spin-polarised): 10 s on 16 vCPUs (AMD EPYC).", "PBEsol DFPT Raman tensors and χ⁽²⁾ with their ground state (24 atoms, 45 k-points, 96-point k-mesh for the field's response in a reduced basis, spin-polarised): 14 min on 16 vCPUs (AMD EPYC).", "PBEsol DFPT permittivity and Born charges with their ground state (24 atoms, 72 k-points, further k-points of its own for the field's response, spin-polarised): 73 s on 16 vCPUs (AMD EPYC).", "PBEsol single point with band energies, 3 runs (24 atoms, 128 k-points, spin-polarised): from 21 s (bands at 10 k-points) to 43 s (bands at 77 k-points) on 16 vCPUs, summing to 96 s.", "Together these used 13 vCPU-hours."]}}